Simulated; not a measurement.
{"material": "amorphous Sb₂₈Ge₂₄Se₂₅Te₂₃", "family": "infrared chalcogenide glasses", "design": {"base": "Ge", "second": "Sb", "second_percent": 28, "third": "Te", "third_percent": 23, "fourth": "Se", "fourth_percent": 25}, "nominal_atomic_percent": {"Ge": 24.0, "Sb": 28.0, "Se": 25.0, "Te": 23.0}, "method": "One cell of this glass, which learned potentials quenched from the melt and DFT then relaxed. One cell's values scatter about the glass's. The melts were cooled under a load, which was chosen to bring six trial glasses near their measured densities. So fast a quench leaves more disorder than a real glass has, and the composition may really crystallise or unmix. VASP then calculated the cells in r²SCAN+rVV10 at one k-point, without spin. A learned potential proposes how the ions follow a strain or a field, and directions in which it slides are pinned. That can leave one cell's modulus a fifth too high. The moduli are Voigt's averages, an upper bound. Neighbours are counted within 0.4 Å of the sum of their covalent radii but not across four-membered rings, and their means are over the atoms. The mean bond length averages each kind of bond's median. The formation energy is from the elements' crystals and molecules, with no correction. The electrons' responses are plain r²SCAN's. The spectrum is of independent electrons on a finer mesh, with the empty bands raised by HSE06's shift. Tauc's line is fitted where α is 100,000 to 400,000 per cm. The index is at 1550 nm, from that spectrum alone. The index leaves out the defects' absorption, below the Tauc gap or under 0.25 eV in r²SCAN. A nearly gapless cell's index can be a fifth from the others'.", "check_against_measurements": {"summary": "Against measurements on chalcogenide films and glasses, this method's mean error, and its root-mean-square error in a change, were: density 3% low and 4% (32 cases, and 1 with no value); Young's modulus 14% low and 20% (32 cases); index 7% high and 11% (18 cases); dielectric constant κ 4% high and 24% (8 cases, and 2 with no value); Tauc gap 22% low and 29% (27 cases). Over amorphous materials of all sorts, they were 1% high and 2% for 50 bond lengths, and 1% high and 13% for 53 coordination numbers. Between like materials the Tauc gap did no better than predicting no change. There were too few cases to judge dielectric constant κ. No formation energy or thermal conductivity was compared.", "properties": {"density": {"bar": "met", "least_change_taken_as_resolved": "10%"}, "Young's modulus": {"bar": "missed, with an error in a change of 20%, against a bar of 13% and 44% for predicting no change", "least_change_taken_as_resolved": "22%"}, "refractive index": {"bar": "missed, with an error in a change of 11%, against a bar of 3.5% and 22% for predicting no change", "least_change_taken_as_resolved": "13%"}, "mean bond length": {"bar": "missed, with an error in a change of 2.7% among films, against a bar of 2% and 22% for predicting no change", "least_change_taken_as_resolved": "4%"}, "mean coordination number": {"bar": "missed, with an error in a change of 13% (15% among films), against a bar of 10% and 69% for predicting no change", "least_change_taken_as_resolved": "17%"}}, "failed": {"Tauc gap, between like materials": "an error in a change of 29%, against a bar of 9% and 24% for predicting no change"}}, "atoms_in_the_cell": {"Ge": 24, "Sb": 28, "Se": 25, "Te": 23}, "density_g_per_cm3": 5.498, "youngs_modulus_gpa": 25.735, "mean_coordination": 2.88, "mean_bond_length_angstrom": 2.71, "formation_energy_ev_per_atom": -0.037, "bulk_modulus_gpa": 21.814, "shear_modulus_gpa": 9.872, "failures": [], "structure_from_the_learned_potential": {"cubic_cell_side_angstrom": 14.421, "positions_angstrom": {"Ge": [[12.845, 4.317, 0.346], [2.006, 11.672, 9.301], [6.672, 0.02, 3.346], [12.687, 0.805, 13.446], [9.968, 10.052, 1.259], [6.792, 5.966, 9.48], [13.704, 8.104, 13.928], [2.919, 4.228, 0.21], [6.967, 10.692, 3.859], [2.313, 2.768, 8.48], [6.208, 6.121, 5.656], [8.829, 10.855, 5.449], [6.16, 3.297, 2.609], [5.105, 2.138, 5.768], [4.153, 9.234, 1.537], [13.069, 10.693, 11.109], [10.234, 12.62, 4.466], [0.558, 5.173, 5.855], [11.601, 5.905, 12.215], [5.048, 4.415, 10.615], [4.907, 9.845, 4.866], [13.758, 3.823, 9.967], [1.005, 2.36, 2.792], [10.882, 6.132, 3.253]], "Sb": [[11.089, 10.885, 12.987], [12.825, 12.008, 4.41], [10.1, 1.375, 9.764], [13.666, 13.487, 2.025], [4.223, 7.399, 12.677], [8.954, 9.12, 9.627], [3.324, 8.094, 7.794], [9.329, 2.143, 14.224], [2.447, 7.17, 5.168], [7.94, 8.546, 2.623], [8.676, 13.883, 13.128], [5.32, 11.471, 10.275], [14.354, 12.948, 10.458], [8.35, 6.92, 13.717], [6.464, 3.297, 12.675], [4.924, 7.487, 3.557], [9.942, 8.443, 4.768], [10.522, 4.896, 7.068], [13.403, 3.328, 4.323], [1.268, 13.765, 12.907], [6.644, 12.299, 1.776], [2.407, 11.265, 13.629], [8.069, 11.457, 7.941], [9.846, 0.545, 5.699], [2.512, 11.173, 4.841], [3.633, 0.508, 11.713], [13.732, 7.763, 8.893], [14.04, 0.656, 7.48]], "Se": [[8.188, 1.696, 2.512], [11.875, 6.165, 9.757], [4.555, 5.694, 7.324], [6.88, 3.802, 5.021], [4.669, 1.321, 3.339], [1.203, 9.158, 3.951], [1.032, 1.738, 10.153], [1.454, 10.416, 7.354], [4.638, 2.644, 8.981], [14.014, 5.765, 13.01], [5.469, 9.477, 7.157], [11.108, 13.63, 12.18], [12.794, 0.564, 5.162], [11.158, 8.119, 13.399], [12.558, 2.739, 8.041], [1.872, 1.629, 6.45], [11.433, 1.37, 1.098], [3.838, 13.196, 8.929], [1.219, 4.953, 8.308], [6.465, 8.255, 10.33], [3.152, 10.069, 10.734], [8.828, 10.777, 11.667], [1.536, 14.41, 2.979], [0.134, 8.919, 11.68], [10.367, 4.073, 4.565]], "Te": [[2.915, 4.15, 3.041], [8.438, 6.939, 7.001], [8.677, 5.233, 11.424], [8.512, 3.07, 8.184], [9.389, 5.073, 1.215], [6.887, 14.339, 5.971], [5.171, 12.784, 12.82], [12.061, 9.569, 2.899], [3.472, 11.824, 1.914], [5.766, 5.615, 14.333], [2.726, 5.083, 11.571], [6.048, 9.526, 14.194], [13.557, 5.763, 2.617], [7.547, 0.591, 10.804], [4.358, 1.837, 14.208], [0.594, 2.676, 0.203], [11.437, 2.887, 12.089], [10.387, 13.278, 7.962], [13.039, 6.996, 6.177], [14.21, 11.081, 0.553], [9.605, 12.67, 1.907], [2.346, 7.654, 0.375], [12.135, 10.082, 8.7]]}}, "structure_relaxed_by_dft": {"cubic_cell_side_angstrom": 14.484, "positions_angstrom": {"Ge": [[12.669, 4.226, 0.093], [1.961, 11.61, 9.222], [6.683, 0.029, 3.332], [12.727, 0.532, 13.879], [9.895, 10.163, 1.184], [6.917, 5.931, 9.485], [13.703, 8.097, 14.046], [2.626, 4.265, 0.037], [6.999, 10.807, 3.899], [2.327, 2.901, 8.441], [6.299, 6.112, 5.637], [8.848, 10.912, 5.537], [6.114, 3.399, 2.625], [5.084, 2.121, 5.716], [4.318, 9.362, 1.49], [13.103, 10.736, 11.171], [10.341, 12.621, 4.543], [0.631, 5.448, 5.926], [11.628, 5.885, 12.37], [5.103, 4.445, 10.622], [4.949, 9.858, 4.906], [13.772, 3.811, 10.141], [1.053, 2.435, 2.86], [10.915, 6.132, 3.333]], "Sb": [[11.128, 10.959, 13.028], [12.903, 11.839, 4.384], [10.087, 1.456, 9.851], [13.691, 13.567, 2.116], [4.332, 7.536, 12.658], [9.081, 9.163, 9.628], [3.38, 7.964, 7.765], [9.175, 2.136, 14.451], [2.623, 7.127, 5.05], [8.026, 8.624, 2.741], [8.548, 13.921, 13.288], [5.296, 11.473, 10.182], [14.411, 12.926, 10.414], [8.299, 6.836, 13.832], [6.415, 3.235, 12.73], [5.207, 7.572, 3.467], [10.066, 8.529, 4.861], [10.572, 4.887, 7.098], [13.694, 3.586, 4.51], [1.203, 13.85, 12.803], [6.675, 12.372, 1.751], [2.412, 11.382, 13.629], [8.213, 11.595, 8.039], [10.216, 0.509, 5.818], [2.513, 11.131, 4.887], [3.575, 0.461, 11.541], [13.651, 7.638, 9.071], [14.11, 0.692, 7.613]], "Se": [[8.221, 1.772, 2.545], [11.592, 6.295, 9.902], [4.794, 5.693, 7.464], [6.919, 3.774, 5.032], [4.674, 1.342, 3.264], [1.273, 9.076, 3.931], [1.055, 1.92, 10.197], [1.394, 10.33, 7.268], [4.632, 2.636, 9.002], [14.128, 5.817, 13.086], [5.458, 9.494, 7.211], [10.983, 13.68, 12.364], [12.882, 0.418, 5.271], [11.158, 8.111, 13.486], [12.594, 2.752, 8.105], [1.819, 1.675, 6.462], [11.365, 1.583, 1.228], [3.74, 13.188, 8.841], [1.395, 5.131, 8.243], [6.608, 8.276, 10.351], [3.151, 10.062, 10.681], [8.896, 10.817, 11.684], [1.472, 0.041, 3.129], [0.127, 9.035, 11.842], [10.448, 4.063, 4.6]], "Te": [[3.02, 4.203, 2.91], [8.539, 6.986, 6.943], [8.74, 5.052, 11.628], [8.527, 3.112, 8.182], [9.193, 5.097, 1.481], [6.89, 14.426, 5.95], [5.133, 12.85, 12.724], [12.052, 9.637, 2.728], [3.517, 11.963, 1.826], [5.696, 5.565, 14.335], [2.797, 5.265, 11.504], [6.205, 9.617, 14.167], [13.563, 5.684, 2.63], [7.546, 0.587, 10.865], [4.084, 1.928, 14.055], [0.406, 2.586, 0.304], [12.151, 2.63, 12.174], [10.517, 13.394, 8.194], [13.091, 7.13, 6.281], [14.354, 11.221, 0.648], [9.662, 12.764, 1.985], [2.458, 7.875, 0.282], [12.266, 10.084, 8.734]]}}, "run_times": ["melt and quench on a learned NEP in LAMMPS, and an anneal on PET-MAD-S 1.6, 6 runs (100 atoms): 946 to 1,264 s each on 4 vCPUs (AMD EPYC).", "r²SCAN+rVV10 relaxation in VASP, 6 runs (100 atoms): 499 to 1,232 s each on 16 vCPUs (AMD EPYC, Intel Xeon).", "r²SCAN response to a field in VASP, 4 runs (100 atoms): 2,032 to 4,271 s each on 16 vCPUs (AMD EPYC, Intel Xeon).", "r²SCAN+rVV10 force constants in VASP, 4 runs (100 atoms): 454 to 694 s each on 16 vCPUs (AMD EPYC, Intel Xeon).", "r²SCAN+rVV10 elastic constants in VASP, 6 runs (100 atoms): 675 to 1,322 s each on 16 vCPUs (AMD EPYC).", "HSE06 levels in VASP, 4 runs (100 atoms): 169 to 213 s each on 16 vCPUs (AMD EPYC, Intel Xeon).", "r²SCAN optical spectrum in VASP, 4 runs (100 atoms): 631 to 835 s each on 16 vCPUs (AMD EPYC)."]}